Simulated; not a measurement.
{"formula": "La3CuAg3", "space_group": "Imm2", "property": "electric field gradients and quadrupole couplings", "method": {"name": "r²SCAN", "program": "dft", "known_error": "In our tests on 74 crystals, none a known magnet or with a U, 83 quadrupole couplings lay typically 10% from the measured ones, but small ones can be far off, and in four salts with nearly degenerate d orbitals Fe's Mössbauer splittings were mostly 1.6 to 3 times too large."}, "notes": ["The gradients are for atoms at rest. Vzz is the tensor's principal value of largest size. A coupling is the size of eQVzz/h, for the isotope's tabulated quadrupole moment Q (Stone, IAEA, INDC(NDS)-0833, 2021). A site's number counts its element's sites in the structure's order.", "The gradients are those of the magnetic state, whose order, uneven filling of the orbitals or slight distortion can give a site a gradient or an asymmetry that the structure's symmetry forbids. Where it makes a site's atoms differ, the largest is given. An NQR line leaves out the hyperfine field of that order, which would split it."], "caution": "The crystal's structure or ground state is in some doubt; see the notes after the results.", "values": {"sites": {"La1": {"Vzz_1e21_V_per_m2": 4.1, "asymmetry": 0.52, "isotope": "139La", "quadrupole_coupling_size_MHz": 20.4, "highest_NQR_line_MHz": 4.25}, "La2": {"Vzz_1e21_V_per_m2": 4.0, "asymmetry": 0.37, "isotope": "139La", "quadrupole_coupling_size_MHz": 19.9, "highest_NQR_line_MHz": 4.21}, "La3": {"Vzz_1e21_V_per_m2": 4.04, "asymmetry": 0.61, "isotope": "139La", "quadrupole_coupling_size_MHz": 20.1, "highest_NQR_line_MHz": 4.14}, "Cu": {"Vzz_1e21_V_per_m2": 5.49, "asymmetry": 0.52, "Vzz_axis": "along a", "isotope": "63Cu", "quadrupole_coupling_size_MHz": 29.2, "highest_NQR_line_MHz": 15.2}, "Ag1": {"Vzz_1e21_V_per_m2": 11.2, "asymmetry": 0.3}, "Ag2": {"Vzz_1e21_V_per_m2": 9.78, "asymmetry": 0.46}, "Ag3": {"Vzz_1e21_V_per_m2": 9.95, "asymmetry": 0.02}}}, "structure": {"cell": {"a": 3.923, "b": 4.662, "c": 20.085}, "sites": [["La", "2a", 0, 0, 0], ["La", "2a", 0, 0, 0.3722], ["La", "2b", 0, 0.5, 0.1788], ["Cu", "2b", 0, 0.5, 0.6159], ["Ag", "2a", 0, 0, 0.5486], ["Ag", "2a", 0, 0, 0.8228], ["Ag", "2b", 0, 0.5, 0.744]], "relaxed_in": "r²SCAN", "starting_structure": "a calculated one from the Alexandria database"}, "ground_state": {"method": "r²SCAN", "program": "dft", "energy_above_hull_meV_per_atom": 24, "magnetic_order": "ferromagnetic", "kind_of_order_is_decided_in_this_method": false}, "notes_on_the_results": {"notes": ["By Löwdin's projections, Cu's d orbitals hold 9.73 electrons, and dxy + dx²−y² − (dxz + dyz)/2 − dz² is 0.00, with z along the axis of Vzz. These counts move charge from anions to cations, so they compare only between sites with like neighbours, and to about 0.03 electron. A positive imbalance makes Vzz more positive, but uneven p orbitals, which aren't counted, often outweigh it.", "At La1, La2, La3, Ag1, Ag2 and Ag3, a coarser mesh of k-points may change the gradient by up to a quarter, or by 0.04 × 10²¹ V/m² where it is small.", "The remaining notes are on the crystal's structure and ground state.", "The magnetic order is undecided, since a rougher run with opposed spins, which are slight within the atomic spheres, ended near or below parallel spins and wasn't followed up. DFT often gives a metal weak moments that the real one lacks, so this one's may not be real."]}, "run_times": {"this_property": ["r²SCAN single point with electric field gradients, 2 runs (7 atoms, spin-polarised): 2.9 min (1,024 k-points) and 4.2 min (2,160 k-points) on 16 vCPUs (AMD EPYC).", "r²SCAN single point (7 atoms, 480 k-points, spin-polarised): 78 s on 16 vCPUs (AMD EPYC).", "Together these used 2.3 vCPU-hours."]}}